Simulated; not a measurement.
{"formula": "Pd2RhGe", "space_group": "Fmmm", "property": "optical response and colour of a metal", "method": {"name": "r²SCAN", "program": "dft", "known_error": "In our tests on 21 metals, its reflectance near 633 nm missed the measured one by 4 percentage points in the median, but by 19 to 28 in copper, TiN and AuAl₂, and in an earlier test by 38 in VN."}, "notes": ["The spectrum is that of independent particles, without local fields or spin–orbit coupling. The free electrons' damping isn't calculated, but taken as 0.1 eV. The transitions between bands are smeared by 0.1 eV, and their lifetimes, which would smooth peaks and dips, are left out.", "A reflectance is a flat surface's at normal incidence, and the colour is that of its mirror reflection in daylight. They and ε are means over polarisations. The film is free-standing and has that mean ε, and the sunlight is AM1.5G. The sphere is far smaller than the wavelength, and a value for a range is a mean over photon energy.", "The lowest plasmon is taken as the first energy at which ε₁ rises through zero with an ε₂ under 2, or under 5 if that zero is sharp. The strongest peak of energy loss can lie far higher. Over 8 eV ε₁ often grazes zero, so the plasmon can be many eV wide, and another zero could have counted. Its energy hasn't been tested against measurement."], "structure": {"cell": {"a": 7.479, "b": 7.762, "c": 8.039}, "sites": [["Pd", "8f", 0.25, 0.25, 0.25], ["Pd", "8h", 0, 0.1874, 0], ["Rh", "8g", 0.3145, 0, 0], ["Ge", "8i", 0, 0, 0.2519]], "relaxed_in": "r²SCAN", "starting_structure": "a calculated one from the Alexandria database"}, "values": {"unscreened_plasma_energy_of_free_electrons_eV": 3.49, "least_unscreened_plasma_energy_over_polarisations_eV": 3.21, "polarisation_of_plasmon_and_onset": "along b", "lowest_plasmon_eV": 23.15, "interband_onset_eV": null, "reflectance_percent": {"450 nm": 57, "550 nm": 60, "633 nm": 60, "650 nm": 60}, "permittivity_at_633_nm": {"ε1": -1.8, "ε2": 28}, "interband_ε2": {"0.5 eV": 67, "0.75 eV": 40, "1 eV": 37, "1.25 eV": 36, "1.5 eV": 35, "2 eV": 27, "3 eV": 14, "5 eV": 7.5}, "plasmonic_quality_−ε1/ε2_at_633_nm": 0.06, "colour_CIELAB": {"L*": 82, "a*": -1, "b*": 2, "C*": 2}, "sunlight_absorbed_by_an_opaque_piece_percent": 39, "daylight_through_a_10_nm_film_percent": 17, "width_of_hyperbolic_range_eV": 0.0, "absorption_of_a_small_sphere_in_water_um2_per_um3": {"400 to 700 nm": 13, "700 to 1350 nm": 3.9}, "mean_interband_ε2_from_800_to_2500_nm": 40}, "ground_state": {"method": "r²SCAN", "program": "dft", "energy_above_hull_meV_per_atom": 71, "magnetic_order": "none"}, "notes_on_the_results": {"notes": ["The free electrons' plasma energy is 3.49 eV (3.6 along a, 3.7 along b and 3.2 along c). The plasmon is given for light polarised along b, where the crystal conducts best. That polarisation's ε₁ first rises through zero at 0.87 eV, but with an ε₂ of 40 that is too damped to count as a plasmon. The lowest zero that is sharp, or has little loss, is the plasmon at 23.15 eV.", "For light polarised along b, the ε₂ of the transitions between bands is already over 1 at 0.3 eV, the lowest energy that is looked at, so no onset is given. A clear window, in which it stays under 1 just above the plasmon, is looked for only where the plasmon lies under 5 eV.", "At 633 nm, by axis, ε is 0.57 + 28i along a, −3.7 + 26i along b and −2.4 + 30i along c. Depending on the polarisation, it reflects 58% along a, 60% along b and 61% along c, a contrast of 3 points.", "The absorption of a small sphere of it in water has no strong, clear peak between 0.5 and 5 eV, but rises to 68 μm² per μm³ by 5 eV. The sphere's plasmon needs ε₁ near −3.5 and a small ε₂.", "From 1.48 eV to 2.02 eV, ε₁ is negative for one polarisation and positive for another, and that is the widest of several such stretches. But to count as hyperbolic it has to be larger in size than ε₂ in both, and no such range is 0.05 eV wide. Within that stretch it comes nearest at 1.78 eV, where ε is 2.3 + 31i along a, −1.3 + 28i along b and −2.6 + 36i along c."]}, "run_times": {"this_property": ["r²SCAN single point with independent-particle optics (8 atoms, 8×8×8 k-mesh, 136 bands, k·p interpolation between the k-points): 2.2 min on 4 vCPUs (AMD EPYC)."]}}